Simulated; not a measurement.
{"formula": "Li3NiCo2O6", "space_group": "C2/m", "property": "Bader charges", "method": {"name": "r²SCAN+U (U = 2.4 eV on Ni and 2.3 eV on Co), with Bader's analysis of the density", "program": "our DFT code", "known_error": "In our tests on over 100 crystals, our DFT code's and VASP's mean charges of an element differed by 0.01 e in the median, and by about 0.3 e at most, in perchlorates, where our DFT code's match a calculation with all the electrons."}, "notes": ["Sites are numbered by element in the order of the structure's list, and are given only where an element's atoms differ by 0.05 e or more.", "A Bader charge is not an oxidation state: in a salt it's usually smaller, and in an alloy it also counts how the atoms share the space.", "Our own script averages the atoms' charges, and gives any maximum of the density on a bond between two like atoms of a non-metal or metalloid to those atoms.", "The remaining notes are on the crystal's structure and ground state.", "In our tests on oxides, the gap in r²SCAN with a U missed measured ones by 0.5 eV on average, and was about as often too wide as too narrow.", "r²SCAN+U can choose the wrong magnetic order, or give one to a crystal that really has none."], "caution": "The crystal's structure or ground state is in some doubt; see the notes after the results.", "values": {"mean_charges_e": {"Li": 0.9, "Ni": 1.42, "Co": 1.48, "O": -1.18}, "charges_of_unlike_sites_e": {"O1": -1.23, "O2": -1.18, "O3": -1.14}, "mean_basin_volumes_Å3": {"Li": 2.8, "Ni": 7.4, "Co": 7.0, "O": 11.2}}, "structure": {"cell": {"a": 12.619, "b": 2.8, "c": 5.675, "beta": 103.72}, "sites": [["Li", "2c", 0, 0, 0.5], ["Li", "4i", 0.328, 0, 0.159], ["Ni", "2a", 0, 0, 0], ["Co", "4i", 0.3308, 0, 0.6679], ["O", "4i", 0.1672, 0, 0.1028], ["O", "4i", 0.1741, 0, 0.5658], ["O", "4i", 0.4877, 0, 0.7648]], "relaxed_in": "r²SCAN+U (U = 2.4 eV on Ni and 2.3 eV on Co)", "starting_structure": "a calculated one from the Materials Project"}, "ground_state": {"method": "r²SCAN+U", "program": "our DFT code", "energy_above_hull_meV_per_atom": 12, "magnetic_order": "ferromagnetic", "kind_of_order_is_decided_in_this_method": false}, "notes_on_the_results": {"notes": ["The remaining notes are on the crystal's structure and ground state.", "The crystal's relaxation began in space group C2/m with 24 atoms in the primitive cell, and ended within 0.03 Å of a smaller cell in that group.", "Another structure of this formula, one from the Materials Project in space group P-1, lies 7 meV per atom below the crystal.", "The magnetic order is undecided, since the lowest states are too close to rank with confidence.", "The gap depends on the order: in r²SCAN+U and on the same k-points, another state, with opposed spins and no net moment, has a gap that is 0.30 eV wider."]}, "run_times": {"this_property": ["Our DFT code, r²SCAN+U single point with Bader charges (24 atoms, 240 k-points, spin-polarised): 49 s on 16 vCPUs (AMD EPYC)."]}}